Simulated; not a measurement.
{"property": "binding energies and charge levels of a defect pair", "host": "monoclinic HfO₂", "formula": "HfO2", "space_group": "P2_1/c", "defect": "Ca on a site of Hf next to Zr on a site of Hf", "symbol": "Ca_Hf–Zr_Hf", "method": "The defects' values and the gaps are calculated by DFT, and not measured. The main ones are the hybrid HSE06's, with PBE0's and r²SCAN's beside them where those were obtained. The program is the DFT code, a plane-wave PAW code, at 420 eV, with one mean-value k-point in each supercell. In every functional the cell is held at r²SCAN's lattice, and the host's sites and the distances between them are r²SCAN's. At each charge r²SCAN relaxed many starts in the small cell (sites, bonds made or broken, spins and random moves), and the best of those in the main cell. HSE06 then relaxed the best few at the charges that might be stable, with further starts where a carrier might settle on one atom. PBE0, whose gap is wider, relaxed HSE06's lowest states again. Charged cells have Kumagai and Oba's correction (Phys. Rev. B 89, 195205), by our own code, with the static permittivity. Band edges are the perfect crystal's in the same functional, a hybrid's from a coarse mesh plus r²SCAN's change to a fine one, and they aren't shifted to the measured gap. As a check of the size, r²SCAN's lowest structures were relaxed again in the large cell. There is no spin–orbit coupling, dispersion term or vibrational energy. Each run's spin is collinear and fixed. Open shells with no net spin were tried only on dangling bonds in a covalent crystal, or where some moments had turned over by themselves. Holes on separate anions were mostly tried only with parallel spins, so their net spin is undecided.", "known_error": "Against 60 measured levels of pairs, most of them in Si and none a deep one in an oxide, this method's HSE06 missed by 0.09 eV on average and by at most 0.42, so close levels or spins may be in the wrong order, and 14 of the 60 came out metastable or at or beyond a band's edge. Against 18 measured binding energies HSE06 missed by 0.21 eV on average and by at most 0.74, nearly always binding too strongly. Other functionals' values weren't checked against measurements. Levels in wide-gap oxides and nitrides are probably less sure, since they move with the share of exact exchange. The large cell moved about 95% of r²SCAN's levels and bindings by 0.09 eV or less, though it tends to move a layered host's further. Searching 61 defects again, with three times the random moves, found a lower state in HSE06 for 5 of them, by 0.2 to 0.5 eV, and at 7 of 183 stable charges.", "definitions": "The two parts are nearest neighbours of their kinds of site, and an interstitial lies beside its partner or on an atom beside it. A binding energy is the separate parts' energy less the pair's, so it's positive where they attract. At a fixed charge the parts share it in the cheapest way that their counted states allow, which may leave a hole (h⁺) or an electron (e⁻) to the crystal. At a given Fermi level each has its own stable charge, and electrons come and go at that level. A neutral defect is the lowest of its neutral state and its charged ones with their carriers given to the crystal, at the band's edge or self-trapped. Each charge has the lowest sites, shape and spin that were found for it, so a level may join states on unlike sites. Levels are thermodynamic. Stable charges, structures and unlabelled values are HSE06's. A level at or just beyond an edge is of a localised state, and may lie inside the real gap, above all where HSE06's is too narrow. Another functional's values are for the same charges, from its own valence band, and may lie outside its own gap. They're left out where no such state was obtained in it, or its lowest isn't counted. A state isn't counted if a carrier has over 30% of its weight spread on the far half of the atoms, so shallow, hydrogen-like levels are missing, and such a donor or acceptor shows as charged across the gap. Nor is one in which the host breaks down at an extreme charge, by joining its anions with more holes than the parts bring or by further atoms leaving their sites, though most that have a milder charge's shape do count, as do most pairs with v_O at +2. Such states weren't searched in full. A state's energy is its cell's less the perfect cell's, with its electrons exchanged at the valence band's top and no reservoir for its atoms. Its nearest atoms are in Å from its middle. An atom's moment is the spin in its share of the cell, which can be a neighbour's dangling bond's. A small v is a vacancy.", "notes_with_values_in_HSE06_unless_they_name_another_method": ["Some of these results are doubtful; see the notes after them."], "band_gap_eV": {"HSE06": 5.69, "PBE0": 6.45, "r2SCAN": 4.59}, "binding_energies": {"at_fixed_charge": [{"reaction": "Ca_Hf(0) + Zr_Hf(0) → Ca_Hf–Zr_Hf(0)", "binding_eV": {"HSE06": 0.03, "PBE0": 0.03, "r2SCAN": 0.04, "r2SCAN_in_the_large_cell": 0.04}}, {"reaction": "Ca_Hf(-2) + Zr_Hf(0) → Ca_Hf–Zr_Hf(-2)", "binding_eV": {"HSE06": 0.05, "PBE0": 0.05, "r2SCAN": 0.05, "r2SCAN_in_the_large_cell": 0.04}}], "by_fermi_level_in_HSE06": [{"fermi_level": "the host's own trapped hole's", "reaction": "Ca_Hf(0) + Zr_Hf(0) → Ca_Hf–Zr_Hf(0)", "doubt": "Undecided, since in HSE06 it would move by -0.4 eV with the rearranged states that aren't counted.", "binding_eV": {"HSE06": 0.03}}, {"fermi_level": "mid-gap", "reaction": "Ca_Hf(-2) + Zr_Hf(0) → Ca_Hf–Zr_Hf(-2)", "binding_eV": {"HSE06": 0.05}}, {"fermi_level": "the conduction band's bottom", "reaction": "Ca_Hf(-2) + Zr_Hf(-1) → Ca_Hf–Zr_Hf(-2) + e⁻", "binding_eV": {"HSE06": -0.05}}], "between_neutral_defects_in_HSE06": {"binding_eV": {"HSE06": 0.03}, "with_their_carriers_in_the_crystal": []}, "further_apart_in_r2SCAN": {"charge": -2, "about": "Some pairings beyond nearest neighbours, on the nearest pair's kinds of site, each relaxed once at its spin, with no search. A negative energy means that it's bound more strongly.", "pairings": [{"sites_apart_Å": 4.54, "energy_above_the_nearest_pair_eV": {"r2SCAN": 0.02}}]}}, "stable_charges_in_HSE06": [0, -2], "charge_transition_levels": [{"transition": "(0/-2)", "above_valence_band_eV": {"HSE06": 1.21, "PBE0": 1.59, "r2SCAN": 0.39, "r2SCAN_in_the_large_cell": 0.41}, "below_conduction_band_in_HSE06_eV": 4.48}], "levels_of_metastable_charges_between": [{"transition": "(0/-1)", "above_valence_band_eV": {"HSE06": 1.55, "r2SCAN": 0.54}, "below_conduction_band_in_HSE06_eV": 4.14}, {"transition": "(-1/-2)", "above_valence_band_eV": {"HSE06": 0.87, "r2SCAN": 0.24}, "below_conduction_band_in_HSE06_eV": 4.82}], "parts_alone": {"Ca_Hf": {"stable_charges_in_HSE06": [0, -2], "charge_transition_levels": [{"transition": "(0/-2)", "above_valence_band_eV": {"HSE06": 1.22, "PBE0": 1.6, "r2SCAN": 0.4, "r2SCAN_in_the_large_cell": 0.41}, "below_conduction_band_in_HSE06_eV": 4.47}], "levels_of_metastable_charges_between": [{"transition": "(0/-1)", "above_valence_band_eV": {"HSE06": 1.55, "PBE0": 1.93, "r2SCAN": 0.52, "r2SCAN_in_the_large_cell": 0.55}, "below_conduction_band_in_HSE06_eV": 4.13}, {"transition": "(-1/-2)", "above_valence_band_eV": {"HSE06": 0.89, "PBE0": 1.27, "r2SCAN": 0.27, "r2SCAN_in_the_large_cell": 0.26}, "below_conduction_band_in_HSE06_eV": 4.8}]}, "Zr_Hf": {"stable_charges_in_HSE06": [0, -1], "charge_transition_levels": [{"transition": "(0/-1)", "above_valence_band_eV": {"HSE06": 5.58, "PBE0": 5.99, "r2SCAN": 4.71}, "below_conduction_band_in_HSE06_eV": 0.11}]}}, "states": [{"method": "HSE06", "charge": 0, "stable_for_fermi_levels_eV": [0.0, 1.21], "net_spin_μB": 0, "structure": "One O lies between the sites, with 1 O at 1.44 Å, 1 Hf at 2.25 Å, 1 Ca at 2.29 Å and 1 Zr at 2.54 Å. One Ca lies on a 7-fold site of Hf, with 7 O at 2.20 to 2.37 Å. One Zr lies on a 7-fold site of Hf, with 8 O at 2.07 to 2.54 Å. A 3-fold site of O is empty, 1.32 Å from the O, 2.16 Å from the Ca and 3.72 Å from the Zr.", "energy_eV": {"HSE06": 25446.591}, "of_which_Kumagai_Oba_correction_eV": 0, "nearest_atoms": ["O 0.63 0.42 -0.02", "Ca -0.47 -1.49 -0.63", "Zr -0.90 0.89 1.96", "O 0.58 -0.44 1.14", "O 0.82 1.98 2.32", "O -1.53 2.37 0.58", "Hf 2.51 1.28 -0.90", "O -0.07 0.07 3.78", "O -2.08 -0.16 0.48", "O -1.95 2.37 3.20", "O 1.49 -2.42 -0.29", "O -1.20 -2.93 -2.13", "O -2.44 -0.29 3.03", "O -1.63 -2.97 0.65", "Hf -0.10 0.89 -3.34", "O -1.49 -0.21 -2.30", "O 1.65 1.78 -2.76", "O 1.35 2.88 -0.36", "O 3.20 -0.23 0.40", "O 1.12 -0.69 -3.84", "O -1.05 2.37 -2.02", "O 3.50 -0.29 -2.19"], "next_state_found": {"method": "HSE06", "higher_by_eV": {"HSE06": 0.37}, "net_spin_μB": 0, "structure": "One Ca lies on a 7-fold site of Hf, with 7 O at 2.18 to 2.61 Å. One Zr lies on a 7-fold site of Hf, with 7 O at 2.05 to 2.52 Å. Those two atoms are 3.57 Å apart. Of the host's other atoms, these have drawn together: O–O from 2.83 to 1.46 Å."}}, {"method": "HSE06", "charge": -1, "stable_for_fermi_levels_eV": null, "net_spin_μB": 1, "structure": "One Ca lies on a 7-fold site of Hf, with 7 O at 2.19 to 2.39 Å. One Zr lies on a 7-fold site of Hf, with 7 O at 1.95 to 2.30 Å. Those two atoms are 3.93 Å apart. Its largest moments, in μB, are 0.62 on O and 0.34 on O.", "energy_eV": {"HSE06": 25448.136}, "of_which_Kumagai_Oba_correction_eV": 0.29}, {"method": "HSE06", "charge": -2, "stable_for_fermi_levels_eV": [1.21, 5.69], "net_spin_μB": 0, "structure": "One Ca lies on a 7-fold site of Hf, with 7 O at 2.19 to 2.40 Å. One Zr lies on a 7-fold site of Hf, with 7 O at 1.95 to 2.30 Å. Those two atoms are 3.93 Å apart.", "energy_eV": {"HSE06": 25449.003}, "of_which_Kumagai_Oba_correction_eV": 0.762, "nearest_atoms": ["Ca -1.44 -1.32 0.22", "Zr 1.44 1.32 -0.22", "O -0.24 0.38 -0.53", "O 0.32 2.89 0.50", "O 0.75 2.00 -2.15", "O 2.14 -0.15 1.22", "O 0.44 -2.39 0.56", "O 3.05 2.45 -1.20", "O 2.56 -0.24 -1.41", "O -2.17 -2.84 -1.29", "O 2.61 2.38 1.44", "O -0.65 -0.59 2.27", "O -2.63 -2.92 1.47", "O -3.12 -0.08 1.31", "O -2.65 -0.16 -1.50"], "next_state_found": {"method": "HSE06", "higher_by_eV": {"HSE06": 0.02}, "net_spin_μB": 0, "structure": "One Ca lies on a 7-fold site of Hf, with 7 O at 2.19 to 2.40 Å. One Zr lies on a 7-fold site of Hf, with 7 O at 1.97 to 2.29 Å. Those two atoms are 3.43 Å apart."}}, {"method": "HSE06", "charge": -3, "stable_for_fermi_levels_eV": null, "net_spin_μB": 1, "structure": "One Ca lies on a 7-fold site of Hf, with 7 O at 2.19 to 2.40 Å. One Zr lies on a 7-fold site of Hf, with 7 O at 2.10 to 2.31 Å. Those two atoms are 4.05 Å apart. Its largest moments, in μB, are 0.40 on Zr.", "energy_eV": {"HSE06": 25454.91}, "of_which_Kumagai_Oba_correction_eV": 1.369}, {"method": "HSE06", "charge": -4, "stable_for_fermi_levels_eV": null, "net_spin_μB": 0, "structure": "One Ca lies on a 7-fold site of Hf, with 7 O at 2.19 to 2.41 Å. One Zr lies on a 7-fold site of Hf, with 7 O at 2.11 to 2.34 Å. Those two atoms are 4.14 Å apart.", "energy_eV": {"HSE06": 25460.971}, "of_which_Kumagai_Oba_correction_eV": 2.11}, {"method": "HSE06", "charge": -6, "stable_for_fermi_levels_eV": null, "net_spin_μB": 0, "structure": "One Zr lies on a 7-fold site of Hf, with 7 O at 2.16 to 2.39 Å. One Ca lies on a 7-fold site of Hf, with 7 O at 2.18 to 2.50 Å. Those two atoms are 3.45 Å apart.", "energy_eV": {"HSE06": 25474.185}, "of_which_Kumagai_Oba_correction_eV": 4.271}], "search": {"charges_tried": [-6, -5, -4, -3, -2, -1, 0, 1], "r2SCAN_relaxations_in_the_small_cell": 393, "r2SCAN_relaxations_in_the_main_cell": 44, "HSE06_relaxations": 33}, "host_crystal": {"lattice": "relaxed in r²SCAN", "primitive_cell_Å": ["5.1140 0.0000 -0.0063", "0.0000 5.1815 0.0000", "-0.8642 0.0000 5.2243"], "atoms_Å": ["Hf 0.8923 0.2168 1.5230", "Hf 3.3574 4.9648 3.6950", "Hf 3.7896 2.8075 1.0828", "Hf 0.4602 2.3740 4.1351", "O -0.1845 3.8465 2.7241", "O 4.4343 1.3350 2.4938", "O 4.0022 1.2557 5.1060", "O 0.2476 3.9258 0.1120", "O 1.6318 0.8613 3.4243", "O 2.6180 4.3202 1.7937", "O 2.1859 3.4521 4.4058", "O 2.0639 1.7294 0.8121"], "static_permittivity_in_r2SCAN_xx_yy_zz": [19.8, 18.3, 15.0], "supercells": {"small": {"atoms": 96, "nearest_image_Å": 10.6}, "main": {"atoms": 144, "nearest_image_Å": 12.4, "matrix": [[-1, 2, -1], [1, 2, 1], [2, -1, -1]], "k_point": [0.23, -0.23, -0.208]}, "large": {"atoms": 288, "nearest_image_Å": 15.9}}}, "notes_on_the_results": {"notes_with_values_in_HSE06_unless_they_name_another_method": ["Ca_Hf–Zr_Hf(0) has more of the host's atoms off their sites than at -2, so its further carriers may be held by the rearranged host as much as by the defect.", "Ca_Hf–Zr_Hf(+1) has a state in which atoms of the host have joined or left their sites to take the further holes, which isn't counted. It would lie under the less positive charges for a Fermi level below 0.75 eV.", "Ca_Hf(0) has more of the host's atoms off their sites than at -2, so its further carriers may be held by the rearranged host as much as by the defect.", "Ca_Hf(+1) has a state in which atoms of the host have joined or left their sites to take the further holes, which isn't counted. It would lie under the less positive charges for a Fermi level below 0.74 eV.", "Ca_Hf(+2) has a state in which atoms of the host have joined or left their sites to take the further holes, which isn't counted. It would lie under the less positive charges for a Fermi level below 0.63 eV.", "In HSE06 the host traps a hole by itself, 0.10 eV from the band's edge, so a further one that a defect holds no more than 0.05 eV deeper isn't counted."]}, "run_times": ["search of many r²SCAN relaxations, four at a time, in the small cell, 11 runs (96 atoms): 1,269 to 3,894 s each on 16 vCPUs (AMD EPYC).", "r²SCAN relaxation, in the main cell, 46 runs: 79 to 805 s each on 8 vCPUs (AMD EPYC, Intel Xeon).", "HSE06 band edges, in the primitive cell (12 atoms): 17 s on 32 vCPUs (AMD EPYC).", "r²SCAN band edges, in the primitive cell, 2 runs (12 atoms): 8 to 42 s each on 32 vCPUs (AMD EPYC).", "HSE06 relaxation, in the main cell, 34 runs: 7 to 38 s each on one H100.", "r²SCAN relaxation, in the large cell: 94 s on 32 vCPUs (AMD EPYC).", "r²SCAN relaxation, in the large cell, 2 runs: 7 s each on one H100.", "PBE0 relaxation, in the main cell, 3 runs: 6 to 7 s each on one H100.", "PBE0 band edges, in the primitive cell (12 atoms): 15 s on 32 vCPUs (AMD EPYC)."]}